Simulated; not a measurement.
{"formula": "Y4Ga3", "space_group": "R-3", "property": "relaxed structure and formation energy", "method": {"name": "r²SCAN", "program": "dft", "known_error": "On alloys and other crystals with few anions or none in our tests, it missed measured formation enthalpies by 0.05 eV per atom and volumes by 1.5% on average. Its competing phases and elements may have used any of our builds. Put on one zero, their energies agreed within 0.13 meV per atom in nine of ten, but about one magnetic run in fifty ended in another state."}, "notes": ["DFT took every step of the relaxation. No distortion of lower symmetry was looked for, except any that an order of spins or orbitals brings, so the crystal may be unstable against one.", "The hull is built from a list of measured and predicted phases of these elements, in the same method. Most of those were relaxed by a learned potential and then loosely by DFT, which in a few left the potential's cell as it was.", "In our tests the cohesive energies of 22 transition metals missed by 0.4 eV per atom on average, and a compound carries its elements' errors in proportion.", "The states at the Fermi level are averaged over about 0.1 eV.", "A label such as Y1 counts that element's sites, in the structure's order.", "The formation energy is relative to hcp Y (ferromagnetic in r²SCAN, unlike the real metal; the moments lower that metal by about 40 meV per Y atom) and α-Ga.", "Our list of phases has no other structure of this formula, so none was compared."], "caution": "Some of these results are doubtful; see the notes after them.", "values": {"formation_energy_eV_per_atom": -0.549, "energy_above_hull_meV_per_atom": 136, "cohesive_energy_eV_per_atom": 4.12, "band_gap_eV": 0.0, "states_at_fermi_level_per_eV_per_atom": 0.65, "unenhanced_sommerfeld_coefficient_mJ_per_K2_per_mol_of_atoms": 1.52, "density_g_per_cm3": 5.54, "volume_Å3_per_atom": 24.19, "magnetic_order": "antiferromagnetic", "kind_of_order_is_decided_in_this_method": false, "net_moment_μB_per_formula_unit": 0.0, "dimensions_of_bonding": 3, "is_polar": false, "nearest_neighbours_Å": {"Y–Ga": 3.01, "Y–Y": 3.24}, "neighbours": {"Y1": "8 Y (2 at 3.24 and 6 at 3.37 Å) and 6 Ga at 3.26 Å", "Y2": "6 Ga at 3.01 Å and 2 Y at 3.24 Å", "Y3": "7 Ga at 3.03 to 3.52 Å and 4 Y (1 at 3.33, 1 at 3.37 and 2 at 3.42 Å)", "Ga": "9 Y at 3.01 to 3.52 Å and 1 Ga at 3.52 Å"}, "lowest_mixture_of_other_formulas": [{"formula": "Y3Ga2", "space_group": "I4/mcm", "share_of_atoms": 0.714, "formation_energy_eV_per_atom": -0.653, "structure_is_from": "the Materials Project"}, {"formula": "YGa", "space_group": "Cmcm", "share_of_atoms": 0.286, "formation_energy_eV_per_atom": -0.764, "structure_is_from": "the Materials Project"}], "energy_above_that_mixture_meV_per_atom": 136, "lower_form_from_a_second_start": {"space_group": "R-3", "cell": {"a": 12.341, "c": 8.101}, "sites": [["Y", "3a", 0, 0, 0], ["Y", "3b", 0, 0, 0.5], ["Y", "18f", 0.0847, 0.299, 0.1364], ["Ga", "18f", 0.0544, 0.2139, 0.7698]]}}, "structure": {"cell": {"a": 13.463, "c": 6.472}, "sites": [["Y", "3a", 0, 0, 0], ["Y", "3b", 0, 0, 0.5], ["Y", "18f", 0.0566, 0.2588, 0.1741], ["Ga", "18f", 0.0479, 0.2184, 0.712]], "relaxed_in": "r²SCAN", "before_relaxation": {"source": "a calculated one from the Alexandria database", "space_group": "R-3", "cell": {"a": 13.571, "c": 6.415}, "sites": [["Y", "3a", 0, 0, 0], ["Y", "3b", 0, 0, 0.5], ["Y", "18f", 0.0544, 0.2557, 0.1753], ["Ga", "18f", 0.0478, 0.2206, 0.7045]]}}, "notes_on_the_results": {"notes": ["A second start reached a lower form with another magnetic state, so the kind of order isn't decided.", "Started from a learned potential's guess instead, DFT relaxes the crystal into another form, with space group R-3 and 25.44 Å³ per atom, which is 49 meV per atom lower, and which the energy above the hull doesn't count. That form has no moments.", "Neighbours in that form: Y1 has 6 Ga at 3.02 Å and 6 Y at 3.47 Å. Y2 has 6 Ga at 3.23 Å [octahedron, angles 79 to 101°]. Y3 has 6 Ga at 2.93 to 3.40 Å and 4 Y (1 at 3.47, 2 at 3.53 and 1 at 3.64 Å). Ga has 8 Y at 2.93 to 3.40 Å and 1 Ga at 3.04 Å.", "The other values and the later notes are of the crystal, and not of that form.", "Only some starts reach its moments, and DFT often gives such a metal moments that the real one lacks, so this one's may not be real."]}, "run_times": {"relaxation_and_ground_state": ["The learned potential PET-MAD, first guess at the structure, which DFT may not use (14 atoms): 15 s on 4 vCPUs (AMD EPYC).", "r²SCAN single point, 6 runs (14 atoms): from 20 s (112 k-points, light settings) to 44 s (32 k-points, spin-polarised) on 4 vCPUs (Intel Xeon), summing to 3.1 min.", "r²SCAN single point, 11 runs: from 14 s (14 atoms, 112 k-points, spin-polarised, light settings) to 2.5 min (28 atoms, 64 k-points, spin-polarised, light settings) on 16 vCPUs (Intel Xeon), summing to 8.8 min.", "r²SCAN relaxation, 4 runs (14 atoms, 5 steps): from 14 s (135 k-points) to 28 s (54 k-points, spin-polarised) on 16 vCPUs, summing to 77 s.", "r²SCAN single point with band energies (28 atoms, 160 k-points, bands at 70 k-points, spin-polarised): 4.1 min on 16 vCPUs (Intel Xeon).", "Together these used 4.0 vCPU-hours."]}}